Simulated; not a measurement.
{"material": "amorphous SiO₂/largely crystalline HfO₂ with an oxide layer of 75% Al and 25% Eu", "family": "dipole layers between amorphous silica and largely crystalline hafnia", "design": {"dopant": "Eu", "codopant": "Al", "share": 75}, "added_cations_1e14_per_cm2": {"Al": 5.44, "Eu": 1.81}, "method": "Learned potentials made this structure. NEP89 quenched the two films, and PET-MAD relaxed them, and then, with every mass set to 25 u, melted the middle of the stack at 5000 K, held it at 3200 K for 4.5 ps, cooled it to 1400 K in 9 ps and then to 100 K, and relaxed it. r²SCAN in VASP at 420 eV (PAW, Γ point, dipole correction) then relaxed it for up to 12 steps, towards 0.12 eV/Å. Atoms tagged 0 stayed where the potentials put them, and those tagged 2 moved as one body. A threshold shift is the vacuum step of a blank, which is the same stack with a layer of HfO₂, less this stack's. The learned potential is poor for open 4f shells, so it melted Y in place of Eu, and only the DFT relaxation tells the two apart. There Eu is trivalent, with its 4f electrons held in the core, so their levels are left out of the gap. Our DFT code has no PAW file of Eu, Gd or Yb with 4f in the core, so VASP calculated these cells. The undoped ones are our DFT code's.", "check_against_measurements": "This method missed its check: for six elements, differences between mean shifts were 0.32 V off, where 0.25 was allowed and predicting no change gives 0.44. That supports a large change's direction, and not its size. The other quantities are unchecked. Measured with Al alone, in other stacks: +40 mV for each 10¹⁴/cm² (Suarez-Segovia et al., IEEE Electron Device Letters), and +0.12 V for 0.56 nm of its oxide (Zheng et al., IEEE Transactions on Electron Devices, 2022). No measured shift was compared for Eu.", "limits": "There is no silicon channel, gate metal or fixed charge, and the layer was put at the interface by hand. The potentials have no explicit long-range electrostatics. PET-MAD's energies favour large dipoles more than r²SCAN's do, so it probably exaggerates differences between layers. The slab's free faces can set its gap. The melt's height is fixed by an assumed volume for each oxide, which the added thickness mostly repeats.", "note": "This is one small glass. Its step scatters from glass to glass by 0.6 to 1.2 V, depending on the layer, so only the mean of many is a prediction. A state's shares are of its weight inside VASP's PAW spheres, and another division would give other shares.", "zero_of_the_shifts": "The blank only adds HfO₂ to HfO₂, which should shift nothing, yet its vacuum step lies 0.26 ± 0.05 V from that of the stack with no layer, for an unknown cause. So the zero of these shifts is unsure by about that much, and those from the blank were mostly more negative than the measured ones.", "threshold_shift_of_all_cells_V": {"mean": 0.061, "standard_error": 0.088, "cells": 125, "mean_from_the_stack_with_no_layer": 0.329}, "r2SCAN": {"vacuum_step_hafnia_less_silica_eV": -3.43, "slab_gap_eV": 2.697, "highest_filled_state_shares": {"O": 0.99, "Si": 0.01, "Hf": 0.0, "Al": 0.0, "Eu": 0.0}, "lowest_empty_state_shares": {"O": 0.14, "Si": 0.0, "Hf": 0.86, "Al": 0.0, "Eu": 0.0}, "threshold_shift_V": 2.047, "largest_force_left_eV_per_angstrom": 0.353, "dopants": {"Al": {"effective_coordination_number": 4.38, "oxygen_bond_angstrom": 1.79, "share_of_its_oxygens_on_Si": 0.29, "share_of_its_oxygens_on_Hf": 0.62}, "Eu": {"effective_coordination_number": 3.87, "oxygen_bond_angstrom": 2.215, "share_of_its_oxygens_on_Si": 0.33, "share_of_its_oxygens_on_Hf": 0.33}}, "Si_O_Si_bridges": 42, "oxygens_on_one_Si": 12, "O_O_bonds": 0}, "structure_from_the_learned_potentials": {"cell_angstrom": [10.5, 10.5, 29.0], "elements": "O O O O O O O O Si O Si O O O Si O Si O O Si O Si O O Si Si Si O O O Si O O O Si O Si O O O Si O O O O O O O O Si Si Si Si O Si O O O O Si O O Si O Si O Si O O O Si Si Hf O O Hf Hf O O O O Hf O O O O O Hf O Hf O O O O Hf O O Hf O Hf O Hf O O O O O O Hf O O O O Hf Hf Hf O Hf O O Hf O O O Hf O Hf O O O Hf Hf O O Hf O Hf O O O Hf O Hf O Al Al Al O Eu Al O Al O O Al O O O O O O O Eu O", "tags": "00101010110110110010100000011110010101010110100010100010111100111010101121212222121221211112112121121212221122221211212211212212212211211112121111111111111111111111", "positions_angstrom": [[5.346, 7.885, 5.666], [6.791, 5.822, 6.067], [6.821, 8.581, 9.465], [0.037, 2.566, 6.882], [5.768, 3.594, 11.98], [3.437, 4.273, 8.301], [5.247, 6.031, 11.402], [1.665, 0.792, 5.914], [4.265, 0.685, 10.516], [5.747, 0.391, 9.959], [1.586, 2.216, 6.676], [7.096, 4.835, 9.86], [8.772, 1.297, 14.953], [2.336, 8.826, 7.412], [7.14, 10.215, 9.501], [1.639, 3.488, 9.945], [7.77, 0.373, 6.515], [4.191, 5.452, 6.042], [7.625, 5.471, 12.285], [1.474, 7.513, 7.889], [4.37, 0.546, 12.092], [8.383, 5.905, 6.336], [7.542, 0.557, 8.11], [5.347, 9.317, 7.862], [9.937, 8.491, 6.126], [5.214, 8.133, 8.977], [2.143, 9.734, 6.051], [10.06, 2.068, 10.852], [8.712, 9.166, 14.52], [3.021, 10.262, 9.96], [9.807, 0.471, 11.129], [5.153, 6.782, 8.062], [8.458, 3.424, 8.201], [3.351, 4.215, 13.011], [2.932, 2.97, 9.116], [6.591, 8.13, 12.386], [5.375, 6.476, 6.465], [5.777, 4.85, 14.181], [8.534, 5.994, 7.961], [1.977, 8.939, 12.023], [9.028, 3.075, 6.703], [8.35, 3.902, 14.18], [9.773, 4.646, 10.096], [8.937, 9.77, 6.216], [0.409, 10.086, 10.319], [9.098, 7.178, 5.589], [3.725, 9.862, 5.61], [1.899, 6.135, 7.109], [8.339, 0.042, 10.562], [8.52, 4.809, 9.072], [5.153, 7.596, 11.84], [2.922, 4.879, 6.87], [5.168, 9.394, 6.234], [10.449, 7.977, 7.58], [9.554, 0.044, 14.332], [0.84, 8.941, 5.347], [4.487, 8.146, 10.408], [6.045, 10.241, 14.429], [9.912, 0.231, 12.751], [1.761, 4.101, 13.508], [6.382, 10.398, 5.801], [2.355, 1.893, 8.062], [1.812, 9.235, 10.458], [3.989, 2.234, 10.048], [7.44, 5.138, 13.835], [8.192, 1.866, 6.007], [4.845, 3.714, 13.342], [2.261, 3.598, 6.078], [1.694, 7.822, 9.516], [8.988, 4.465, 5.852], [0.273, 3.53, 10.799], [6.429, 4.945, 11.309], [3.916, 2.408, 23.228], [2.289, 8.274, 14.966], [2.627, 4.161, 23.598], [7.872, 5.726, 19.478], [1.251, 4.16, 22.128], [0.129, 9.41, 21.831], [7.908, 5.903, 21.637], [7.903, 9.405, 21.637], [1.853, 5.53, 17.937], [3.913, 9.408, 23.229], [6.892, 9.638, 18.05], [5.382, 5.909, 21.83], [5.067, 7.658, 23.649], [6.711, 6.162, 17.888], [2.655, 9.408, 21.645], [6.857, 8.521, 14.309], [0.718, 4.026, 12.269], [0.06, 0.691, 18.411], [4.015, 4.203, 19.473], [7.873, 7.657, 23.589], [3.728, 2.477, 17.535], [1.633, 2.798, 14.454], [1.25, 7.661, 22.13], [9.82, 9.168, 18.593], [2.622, 0.658, 23.6], [2.912, 9.562, 19.331], [4.042, 7.511, 19.155], [3.919, 5.908, 23.226], [9.962, 4.15, 16.531], [6.502, 4.16, 22.123], [4.437, 9.684, 17.971], [10.313, 7.661, 23.653], [5.069, 4.159, 23.65], [2.625, 7.661, 23.601], [1.486, 0.615, 19.948], [1.5, 4.159, 20.051], [9.161, 9.408, 23.221], [2.658, 5.912, 21.644], [0.131, 2.41, 21.832], [5.377, 9.41, 21.833], [6.641, 4.088, 19.835], [9.163, 2.409, 23.221], [8.508, 2.989, 15.903], [2.755, 2.461, 19.43], [5.065, 0.659, 23.652], [5.243, 3.762, 17.843], [7.872, 0.661, 23.586], [10.312, 0.659, 23.65], [0.2, 4.355, 18.28], [1.159, 2.428, 18.086], [7.874, 4.161, 23.599], [9.107, 3.98, 19.485], [6.494, 0.66, 22.12], [7.905, 2.417, 21.638], [8.115, 9.526, 19.619], [0.134, 5.911, 21.837], [10.316, 4.158, 23.652], [1.506, 7.741, 19.831], [1.248, 0.66, 22.128], [9.163, 5.907, 23.224], [4.502, 5.275, 16.664], [3.269, 0.041, 14.399], [6.497, 7.66, 22.12], [7.039, 7.696, 19.914], [5.699, 8.008, 17.975], [9.24, 0.755, 19.951], [9.698, 6.292, 18.798], [2.657, 2.406, 21.646], [2.901, 5.876, 19.574], [5.379, 2.41, 21.832], [7.9, 2.316, 19.445], [6.284, 1.996, 18.131], [2.9, 8.996, 13.482], [0.256, 7.648, 18.521], [5.52, 0.482, 18.644], [4.232, 7.908, 13.121], [2.509, 6.315, 15.881], [1.264, 9.102, 16.084], [0.866, 7.645, 16.92], [4.791, 0.691, 13.738], [0.416, 10.446, 15.342], [1.501, 5.409, 14.386], [6.173, 5.788, 16.055], [4.01, 0.812, 19.689], [5.684, 7.643, 16.026], [6.698, 0.558, 20.066], [6.841, 4.029, 16.539], [9.009, 1.857, 17.74], [4.754, 2.381, 14.27], [1.777, 10.101, 17.582], [2.518, 1.534, 15.746], [7.509, 6.38, 14.886]]}, "structure_after_r2SCAN": {"cell_angstrom": [10.5, 10.5, 29.0], "elements": "O O O O O O O O Si O Si O O O Si O Si O O Si O Si O O Si Si Si O O O Si O O O Si O Si O O O Si O O O O O O O O Si Si Si Si O Si O O O O Si O O Si O Si O Si O O O Si Si Hf O O Hf Hf O O O O Hf O O O O O Hf O Hf O O O O Hf O O Hf O Hf O Hf O O O O O O Hf O O O O Hf Hf Hf O Hf O O Hf O O O Hf O Hf O O O Hf Hf O O Hf O Hf O O O Hf O Hf O Al Al Al O Eu Al O Al O O Al O O O O O O O Eu O", "tags": "00101010110110110010100000011110010101010110100010100010111100111010101121212222121221211112112121121212221122221211212211212212212211211112121111111111111111111111", "positions_angstrom": [[5.346, 7.885, 5.666], [6.791, 5.822, 6.067], [6.789, 8.579, 9.497], [0.037, 2.566, 6.882], [5.757, 3.537, 11.917], [3.437, 4.273, 8.301], [5.132, 5.942, 11.341], [1.665, 0.792, 5.914], [4.225, 0.653, 10.498], [5.694, 0.403, 9.9], [1.586, 2.216, 6.676], [7.076, 4.836, 9.829], [8.421, 1.074, 14.712], [2.336, 8.826, 7.412], [7.094, 10.217, 9.475], [1.604, 3.482, 9.899], [7.77, 0.373, 6.515], [4.191, 5.452, 6.042], [7.518, 5.479, 12.261], [1.474, 7.513, 7.889], [4.374, 0.418, 12.067], [8.383, 5.905, 6.336], [7.542, 0.557, 8.11], [5.347, 9.317, 7.862], [9.937, 8.491, 6.126], [5.214, 8.133, 8.977], [2.143, 9.734, 6.051], [10.04, 2.02, 10.837], [8.516, 8.941, 14.396], [2.976, 10.246, 9.937], [9.755, 0.425, 11.067], [5.153, 6.782, 8.062], [8.458, 3.424, 8.201], [3.297, 4.033, 12.952], [2.932, 2.97, 9.116], [6.423, 8.028, 12.378], [5.375, 6.476, 6.465], [5.647, 4.768, 14.131], [8.534, 5.994, 7.961], [1.882, 8.918, 11.96], [9.028, 3.075, 6.703], [8.142, 3.745, 14.08], [9.743, 4.628, 10.108], [8.937, 9.77, 6.216], [0.348, 10.056, 10.244], [9.098, 7.178, 5.589], [3.725, 9.862, 5.61], [1.899, 6.135, 7.109], [8.268, 0.038, 10.561], [8.52, 4.809, 9.072], [4.996, 7.497, 11.794], [2.922, 4.879, 6.87], [5.168, 9.394, 6.234], [10.449, 7.977, 7.58], [9.294, -0.154, 14.189], [0.84, 8.941, 5.347], [4.421, 8.114, 10.378], [5.849, 10.01, 14.51], [9.838, 0.092, 12.689], [1.701, 3.957, 13.42], [6.382, 10.398, 5.801], [2.355, 1.893, 8.062], [1.755, 9.221, 10.396], [3.926, 2.225, 10.115], [7.338, 5.063, 13.78], [8.192, 1.866, 6.007], [4.806, 3.57, 13.252], [2.261, 3.598, 6.078], [1.673, 7.794, 9.51], [8.988, 4.465, 5.852], [0.239, 3.486, 10.74], [6.364, 4.912, 11.246], [3.611, 2.069, 22.989], [2.009, 8.22, 14.817], [2.322, 3.822, 23.359], [7.622, 5.393, 19.257], [0.946, 3.82, 21.889], [-0.177, 9.071, 21.593], [7.603, 5.564, 21.399], [7.598, 9.066, 21.398], [1.59, 5.218, 17.708], [3.608, 9.069, 22.99], [6.575, 9.296, 17.838], [5.076, 5.57, 21.592], [4.762, 7.319, 23.41], [6.554, 5.938, 17.686], [2.349, 9.069, 21.407], [6.644, 8.307, 14.284], [0.657, 3.986, 12.207], [-0.258, 0.353, 18.187], [3.711, 3.848, 19.334], [7.567, 7.318, 23.351], [3.443, 2.162, 17.41], [1.522, 2.622, 14.293], [0.945, 7.322, 21.891], [9.507, 8.823, 18.409], [2.317, 0.319, 23.361], [2.589, 9.231, 19.142], [3.723, 7.142, 18.93], [3.613, 5.569, 22.987], [9.72, 3.75, 16.334], [6.197, 3.82, 21.884], [4.124, 9.332, 17.816], [10.008, 7.322, 23.414], [4.764, 3.819, 23.412], [2.319, 7.322, 23.363], [1.168, 0.283, 19.753], [1.187, 3.829, 19.827], [8.856, 9.069, 22.982], [2.353, 5.573, 21.406], [-0.174, 2.071, 21.593], [5.072, 9.071, 21.594], [6.345, 3.776, 19.598], [8.858, 2.07, 22.983], [8.193, 2.705, 15.719], [2.453, 2.116, 19.235], [4.759, 0.32, 23.414], [4.979, 3.425, 17.732], [7.566, 0.322, 23.347], [10.006, 0.32, 23.411], [-0.058, 4.05, 18.049], [0.85, 2.081, 17.906], [7.569, 3.822, 23.36], [8.798, 3.638, 19.198], [6.189, 0.321, 21.882], [7.6, 2.078, 21.399], [7.797, 9.192, 19.39], [-0.171, 5.572, 21.598], [10.011, 3.818, 23.413], [1.196, 7.406, 19.633], [0.943, 0.32, 21.889], [8.858, 5.568, 22.985], [4.308, 4.967, 16.639], [3.168, -0.071, 14.316], [6.192, 7.321, 21.881], [6.725, 7.373, 19.729], [5.391, 7.662, 17.814], [8.92, 0.424, 19.718], [9.45, 5.946, 18.621], [2.351, 2.067, 21.407], [2.608, 5.513, 19.348], [5.074, 2.071, 21.594], [7.614, 1.975, 19.193], [5.985, 1.644, 17.937], [2.778, 8.911, 13.403], [-0.035, 7.324, 18.309], [5.202, 0.138, 18.436], [4.06, 7.748, 13.088], [2.502, 6.252, 15.748], [0.882, 8.838, 15.935], [0.571, 7.342, 16.714], [4.722, 0.562, 13.726], [0.062, 10.289, 15.358], [1.441, 5.231, 14.346], [5.952, 5.489, 15.936], [3.696, 0.475, 19.495], [5.298, 7.305, 15.881], [6.39, 0.212, 19.847], [6.603, 3.742, 16.468], [8.692, 1.493, 17.511], [4.846, 2.253, 14.183], [1.46, 9.738, 17.465], [2.137, 1.258, 15.691], [7.372, 6.231, 14.911]]}, "run_times": ["melt and quench of 2 cells with the learned potential PET-MAD, 64 runs (164 atoms): 3,118 to 6,490 s each on 4 vCPUs (AMD EPYC).", "r²SCAN relaxation in VASP, 128 runs (164 atoms): 824 to 10,440 s each on 16 vCPUs (AMD EPYC, Intel Xeon).", "HSE06 single point in VASP, 4 runs (164 atoms): 1,146 to 2,116 s each on 16 vCPUs (AMD EPYC)."]}